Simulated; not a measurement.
{"formula": "ZrMnZn11", "space_group": "C2/m", "property": "relaxed structure and formation energy", "method": {"name": "r²SCAN", "program": "dft", "known_error": "On magnetic metals in our tests, it missed measured formation enthalpies by 0.08 eV per atom and volumes by 2% on average. Its competing phases and elements may have used any of our builds. Put on one zero, their energies agreed within 0.13 meV per atom in nine of ten, but about one magnetic run in fifty ended in another state."}, "notes": ["A learned potential took the relaxation's first steps, and DFT finished it. No distortion of lower symmetry was looked for, except any that an order of spins or orbitals brings, so the crystal may be unstable against one.", "The hull is built from a list of measured and predicted phases of these elements, in the same method. Most of those were relaxed by a learned potential and then loosely by DFT, which in a few left the potential's cell as it was.", "In our tests the cohesive energies of 22 transition metals missed by 0.4 eV per atom on average, and a compound carries its elements' errors in proportion.", "The states at the Fermi level are averaged over about 0.1 eV.", "A label such as Zn1 counts that element's sites, in the structure's order.", "The formation energy is relative to ω-Zr (lower in r²SCAN than its usual form), antiferromagnetic δ-Mn (lower in r²SCAN than its usual form) and hcp Zn.", "Our list of phases has no other structure of this formula, so none was compared.", "r²SCAN can give a metal moments that are too large, or that the real one lacks, and can choose the wrong order."], "structure": {"cell": {"a": 5.15, "b": 12.174, "c": 6.587, "beta": 112.35}, "sites": [["Zr", "2a", 0, 0, 0], ["Mn", "2c", 0, 0, 0.5], ["Zn", "2d", 0, 0.5, 0.5], ["Zn", "4e", 0.25, 0.25, 0], ["Zn", "8j", 0.1067, 0.3932, 0.2127], ["Zn", "8j", 0.1674, 0.1744, 0.3506]], "relaxed_in": "r²SCAN", "before_relaxation": {"source": "a calculated one from the Alexandria database", "space_group": "C2/m", "cell": {"a": 5.221, "b": 12.315, "c": 6.67, "beta": 112.54}, "sites": [["Zr", "2a", 0, 0, 0], ["Mn", "2c", 0, 0, 0.5], ["Zn", "2d", 0, 0.5, 0.5], ["Zn", "4e", 0.25, 0.25, 0], ["Zn", "8j", 0.1091, 0.3935, 0.2137], ["Zn", "8j", 0.164, 0.1727, 0.3507]]}}, "values": {"formation_energy_eV_per_atom": -0.147, "energy_above_hull_meV_per_atom": 23, "cohesive_energy_eV_per_atom": 2.08, "band_gap_eV": 0.0, "states_at_fermi_level_per_eV_per_atom": 0.25, "unenhanced_sommerfeld_coefficient_mJ_per_K2_per_mol_of_atoms": 0.59, "density_g_per_cm3": 7.52, "volume_Å3_per_atom": 14.69, "magnetic_order": "antiferromagnetic", "kind_of_order_is_decided_in_this_method": true, "net_moment_μB_per_formula_unit": 0.0, "dimensions_of_bonding": 3, "is_polar": false, "nearest_neighbours_Å": {"Zn–Zn": 2.52, "Mn–Zn": 2.54, "Zr–Zn": 3.01}, "neighbours": {"Zr": "18 Zn at 3.01 to 3.32 Å and 2 Mn at 3.29 Å", "Mn": "10 Zn (4 at 2.54, 2 at 2.58 and 4 at 2.62 Å) and 2 Zr at 3.29 Å [icosahedron]", "Zn1": "8 Zn (4 at 2.52 and 4 at 2.67 Å), 2 Mn at 2.58 Å and 2 Zr at 3.32 Å [icosahedron]", "Zn2": "10 Zn at 2.52 to 2.67 Å and 2 Zr at 3.30 Å [icosahedron]", "Zn3": "9 Zn at 2.52 to 2.86 Å, 1 Mn at 2.54 Å and 2 Zr at 3.15 and 3.18 Å [distorted icosahedron]", "Zn4": "12 Zn at 2.59 to 3.24 Å, 1 Mn at 2.62 Å and 1 Zr at 3.01 Å"}, "lowest_mixture_of_other_formulas": [{"formula": "Zr5Zn39", "space_group": "C2/m", "share_of_atoms": 0.645, "formation_energy_eV_per_atom": -0.203, "structure_is_from": "the Materials Project"}, {"formula": "MnZn3", "space_group": "Pm-3m", "share_of_atoms": 0.308, "formation_energy_eV_per_atom": -0.101, "structure_is_from": "the Materials Project"}, {"formula": "ZrZn12", "space_group": "I4/mmm", "share_of_atoms": 0.048, "formation_energy_eV_per_atom": -0.151, "structure_is_from": "Alexandria"}], "energy_above_that_mixture_meV_per_atom": 23}, "run_times": {"relaxation_and_ground_state": ["The learned potential PET-OMat, first guess at the structure, which DFT may not use (13 atoms): 9 s on 4 vCPUs (AMD EPYC).", "r²SCAN single point (13 atoms, 48 k-points, spin-polarised): 13 s on 4 vCPUs (AMD EPYC).", "r²SCAN single point, 9 runs (spin-polarised): from 13 s (13 atoms, 240 k-points, light settings) to 51 s (26 atoms, 224 k-points) on 16 vCPUs (AMD EPYC), summing to 4.6 min.", "r²SCAN relaxation, 3 runs (spin-polarised): from 25 s (13 atoms, 240 k-points, 5 steps) to 94 s (26 atoms, 224 k-points, 4 steps) on 16 vCPUs (AMD EPYC), summing to 2.8 min.", "r²SCAN relaxation, 2 runs (26 atoms, spin-polarised, 4 steps): 3.7 min (90 k-points) and 20 min (224 k-points) on 32 vCPUs.", "r²SCAN single point (26 atoms, 224 k-points, spin-polarised): 8.5 min on 16 vCPUs (AMD EPYC).", "r²SCAN single point with band energies (26 atoms, 224 k-points, bands at 185 k-points, spin-polarised): 2.2 min on 16 vCPUs (AMD EPYC).", "Together these used 17 vCPU-hours."]}}